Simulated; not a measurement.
{"formula": "Sc2ZrGaN", "space_group": "P4/mmm", "property": "orbital make-up of the electronic states", "method": {"name": "r²SCAN, with Löwdin's projections of the states", "program": "our DFT code", "known_error": "In our tests on 61 crystals, our DFT code and VASP agreed within 0.05 eV on a centre and 1 point on a share nine times in ten, but another choice of orbitals often changes a share by 10 to 60% of itself, and typically moves a centre by 0.1 eV, or by 0.3 for an early metal's d and 0.7 for a metal's p."}, "notes": ["Our DFT code projects the states on free atoms' orbitals, made orthogonal by Löwdin's method, and our own script averages over energy, so counts and shares are approximate.", "A shell's centre is the mean energy of the middle 80% of its filled states, over all its element's atoms, and its marks are the means around their 10% and 90% points. Its count includes its share of the bonds, so a formally empty shell has one too.", "What a shell has below the lowest energy that is counted, as in the 2s bands of N, O and F, is left out, so its count can be short.", "Energies are from the Fermi level, and states are counted down to −12 eV, or −17 for Ga 4s. A shell may have gaps between its marks, so its centre is a mean and needn't be a level. Weight in a distant band can pull a mark far out, and the centre too.", "Densities of states are of both spins, and are converged to about 5%, except beside narrow peaks and in dips. Those at the Fermi level are averaged over about 0.1 eV, so beside a steep edge they take in its tail.", "The rest of the states lies in shells that aren't named, such as most elements' outer s, or in no orbital, as between the atoms. Most metals' empty p shells aren't projected on, so their neighbours' counts and shares take in part of that weight.", "The d shell of Sc is wide enough to take in part of the neighbours' states, so its weight in the filled states and at the Fermi level can be too high."], "values": {"filled_shells": {"Sc 3d": {"electrons_per_atom": 1.8, "centre_eV": -2.42, "lower_mark_eV": -5.9, "upper_mark_eV": -0.3}, "Zr 4d": {"electrons_per_atom": 2.9, "centre_eV": -2.48, "lower_mark_eV": -6.0, "upper_mark_eV": -0.4}, "Ga 4s": {"electrons_per_atom": 1.2, "centre_eV": -6.97, "lower_mark_eV": -7.6, "upper_mark_eV": -5.3}, "Ga 4p": {"electrons_per_atom": 2.7, "centre_eV": -2.35, "lower_mark_eV": -3.9, "upper_mark_eV": -1.7}, "N 2p": {"electrons_per_atom": 4.2, "centre_eV": -4.94, "lower_mark_eV": -6.1, "upper_mark_eV": -3.7}}, "states_at_the_fermi_level_per_eV_per_atom": 0.46, "mean_states_per_eV_per_atom_in_ranges_from_the_fermi_level": {"−1.5 to 0 eV": 0.3, "−0.3 to 0 eV": 0.43, "0 to 0.3 eV": 0.54, "0 to 1.5 eV": 0.92}, "shares_at_the_fermi_level_percent": {"Sc 3d": 55, "Zr 4d": 37, "N 2p": 2, "Ga 4p": 1, "the rest": 5}, "states_at_the_fermi_level_per_eV_per_atom_of_its_element": {"Sc 3d": 0.63, "Zr 4d": 0.84, "Ga 4s": 0.001, "Ga 4p": 0.025, "N 2p": 0.041}}, "structure": {"cell": {"a": 4.356, "c": 4.442}, "sites": [["Sc", "2e", 0, 0.5, 0.5], ["Zr", "1a", 0, 0, 0], ["Ga", "1c", 0.5, 0.5, 0], ["N", "1b", 0, 0, 0.5]], "relaxed_in": "r²SCAN", "starting_structure": "a calculated one from the Alexandria database"}, "ground_state": {"method": "r²SCAN", "program": "our DFT code", "energy_above_hull_meV_per_atom": 67, "magnetic_order": "none"}, "notes_on_the_results": {"notes": ["Within 1.5 eV of the Fermi level the density of states, per eV and atom and averaged over about 0.1 eV, is highest (1.96) at +1.05 eV. It stays above half of that from +0.83 to +1.28 eV. Within 1.5 eV of the Fermi level it is lowest (0.13) at −1.20 eV."]}, "run_times": {"this_property": ["Our DFT code, r²SCAN single point with density of states (5 atoms, 8×8×8 k-mesh, 15×15×15 k-mesh for the density of states): 23 s on 4 vCPUs (AMD EPYC)."]}}